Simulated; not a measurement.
{"formula": "La2Pt3AuGa4", "space_group": "P-4m2", "property": "relaxed structure and formation energy", "method": {"name": "r²SCAN", "program": "dft", "known_error": "On alloys and other crystals with few anions or none in our tests, it missed measured formation enthalpies by 0.05 eV per atom and volumes by 1.5% on average. Its competing phases and elements may have used any of our builds. Put on one zero, their energies agreed within 0.13 meV per atom in nine of ten, but about one magnetic run in fifty ended in another state."}, "notes": ["A learned potential took the relaxation's first steps, and DFT finished it. No distortion of lower symmetry was looked for, except any that an order of spins or orbitals brings, so the crystal may be unstable against one.", "The values with spin–orbit coupling rest on a further run, with no atom moved. All the others leave it out.", "The hull is built from a list of measured and predicted phases of these elements, in the same method. Most of those were relaxed by a learned potential and then loosely by DFT, which in a few left the potential's cell as it was.", "In our tests the cohesive energies of 22 transition metals missed by 0.4 eV per atom on average, and a compound carries its elements' errors in proportion.", "The states at the Fermi level are averaged over about 0.1 eV.", "A label such as Pt1 counts that element's sites, in the structure's order.", "The formation energy is relative to double hcp La, fcc Pt, fcc Au and α-Ga.", "Our list of phases has no other structure of this formula, so none was compared."], "structure": {"cell": {"a": 4.407, "c": 10.239}, "sites": [["La", "2g", 0, 0.5, 0.2555], ["Pt", "1a", 0, 0, 0], ["Pt", "2g", 0, 0.5, 0.6273], ["Au", "1b", 0.5, 0.5, 0], ["Ga", "1c", 0.5, 0.5, 0.5], ["Ga", "1d", 0, 0, 0.5], ["Ga", "2g", 0, 0.5, 0.8692]], "relaxed_in": "r²SCAN", "before_relaxation": {"source": "a calculated one from the Alexandria database", "space_group": "P-4m2", "cell": {"a": 4.387, "c": 10.522}, "sites": [["La", "2g", 0, 0.5, 0.2588], ["Pt", "1a", 0, 0, 0], ["Pt", "2g", 0, 0.5, 0.6289], ["Au", "1b", 0.5, 0.5, 0], ["Ga", "1c", 0.5, 0.5, 0.5], ["Ga", "1d", 0, 0, 0.5], ["Ga", "2g", 0, 0.5, 0.8666]]}}, "values": {"formation_energy_eV_per_atom": -0.997, "energy_above_hull_meV_per_atom": 9, "cohesive_energy_eV_per_atom": 4.96, "band_gap_eV": 0.0, "states_at_fermi_level_per_eV_per_atom": 0.6, "unenhanced_sommerfeld_coefficient_mJ_per_K2_per_mol_of_atoms": 1.4, "density_g_per_cm3": 11.18, "volume_Å3_per_atom": 19.88, "magnetic_order": "none", "formation_energy_with_spin_orbit_eV_per_atom": -0.989, "band_gap_with_spin_orbit_eV": 0.0, "states_at_fermi_level_with_spin_orbit_per_eV_per_atom": 0.62, "dimensions_of_bonding": 3, "is_polar": false, "nearest_neighbours_Å": {"Pt–Ga": 2.48, "Au–Ga": 2.58, "La–Ga": 3.34}, "neighbours": {"La": "8 Ga (4 at 3.34 and 4 at 3.37 Å), 6 Pt (4 at 3.34 and 2 at 3.42 Å) and 2 Au at 3.42 Å", "Pt1": "4 Ga at 2.58 Å, 4 Au at 3.12 Å and 4 La at 3.42 Å [distorted cuboctahedron]", "Pt2": "5 Ga (1 at 2.48 and 4 at 2.56 Å) and 4 La at 3.34 Å", "Au": "4 Ga at 2.58 Å, 4 Pt at 3.12 Å and 4 La at 3.42 Å [distorted cuboctahedron]", "Ga1 and Ga2": "4 Pt at 2.56 Å, 4 Ga at 3.12 Å and 4 La at 3.34 Å", "Ga3": "3 Pt (1 at 2.48 and 2 at 2.58 Å), 2 Au at 2.58 Å and 4 La at 3.37 Å"}, "lowest_mixture_of_other_formulas": [{"formula": "LaPt2Ga2", "space_group": "P4/nmm", "share_of_atoms": 0.5, "formation_energy_eV_per_atom": -1.074, "structure_is_by_analogy": true}, {"formula": "LaPtAuGa2", "space_group": "P4/nmm", "share_of_atoms": 0.5, "formation_energy_eV_per_atom": -0.938, "structure_is_from": "OQMD"}], "energy_above_that_mixture_meV_per_atom": 9}, "notes_on_the_results": {"notes": ["No lower state came from starting with parallel or opposed spins."]}, "run_times": {"relaxation_and_ground_state": ["The learned potential PET-MAD, first guess at the structure, which DFT may not use (10 atoms): 16 s on 4 vCPUs (AMD EPYC).", "r²SCAN single point, 8 runs (10 atoms): from 9 s (196 k-points, light settings) to 30 s (192 k-points, spin-polarised, light settings) on 4 vCPUs (AMD EPYC), summing to 2.6 min.", "r²SCAN single point, 4 runs (20 atoms, spin-polarised, light settings): from 17 s (98 k-points) to 28 s (96 k-points) on 16 vCPUs (AMD EPYC), summing to 89 s.", "r²SCAN relaxation, 2 runs (10 atoms, 5 steps): 11 s (196 k-points) and 15 s (432 k-points) on 16 vCPUs (AMD EPYC).", "r²SCAN single point with band energies (10 atoms, 256 k-points, bands at 115 k-points): 14 s on 16 vCPUs (AMD EPYC).", "r²SCAN single point with density of states (10 atoms, 147 k-points, 1,176-point k-mesh for the density of states): 13 s on 16 vCPUs (AMD EPYC).", "r²SCAN+SOC single point with density of states (10 atoms, 147 k-points, 1,176-point k-mesh for the density of states): 46 s on 16 vCPUs (AMD EPYC).", "Together these used 61 vCPU-minutes."]}}